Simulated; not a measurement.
{"formula": "Ba2YS3", "space_group": "C2/m", "property": "relaxed structure and formation energy", "method": {"name": "r²SCAN+rVV10", "program": "dft"}, "notes": ["The hull is built from a list of measured and predicted phases of these elements, in the same method. Most of those were relaxed by a learned potential and then loosely by DFT, which in a few left the potential's cell as it was.", "In our tests the cohesive energies of 22 transition metals missed by 0.4 eV per atom on average, and a compound carries its elements' errors in proportion.", "The states at the Fermi level are averaged over about 0.1 eV.", "A label such as Ba1 counts that element's sites, in the structure's order.", "The formation energy is relative to bcc Ba, hcp Y (ferromagnetic in r²SCAN+rVV10, unlike the real metal; the moments lower that metal by about 40 meV per Y atom) and orthorhombic S₈.", "Our list of phases has no other structure of this formula, so none was compared."], "structure": {"cell": {"a": 7.355, "b": 12.73, "c": 7.515, "beta": 109.11}, "sites": [["Ba", "2a", 0, 0, 0], ["Ba", "2d", 0, 0.5, 0.5], ["Ba", "4g", 0, 0.34, 0], ["Y", "4h", 0, 0.1677, 0.5], ["S", "4i", 0.2125, 0, 0.7151], ["S", "8j", 0.2461, 0.1798, 0.2784]], "relaxed_in": "r²SCAN+rVV10", "before_relaxation": {"source": "a guess, made by putting other elements into a known structure and scaling its cell", "space_group": "C2/m", "cell": {"a": 7.493, "b": 12.965, "c": 7.517, "beta": 109.4}, "sites": [["Ba", "2a", 0, 0, 0], ["Ba", "2d", 0, 0.5, 0.5], ["Ba", "4g", 0, 0.3363, 0], ["Y", "4h", 0, 0.1672, 0.5], ["S", "4i", 0.2343, 0, 0.7353], ["S", "8j", 0.2484, 0.172, 0.2619]]}}, "values": {"formation_energy_eV_per_atom": -2.365, "energy_above_hull_meV_per_atom": 37, "cohesive_energy_eV_per_atom": 5.37, "band_gap_eV": 0.0, "states_at_fermi_level_per_eV_per_atom": 0.3, "unenhanced_sommerfeld_coefficient_mJ_per_K2_per_mol_of_atoms": 0.7, "density_g_per_cm3": 4.59, "volume_Å3_per_atom": 27.7, "magnetic_order": "none", "dimensions_of_bonding": 3, "is_polar": false, "nearest_neighbours_Å": {"Y–S": 2.82, "Ba–S": 3.04}, "neighbours": {"Ba1": "6 S (2 at 3.04 and 4 at 3.23 Å) [BaS₆ octahedron, angles 81 to 99°]", "Ba2": "6 S (2 at 3.05 and 4 at 3.08 Å) [BaS₆ octahedron, angles 83 to 97°]", "Ba3": "6 S (2 at 3.06, 2 at 3.20 and 2 at 3.24 Å) [BaS₆ octahedron, angles 81 to 101°]", "Y": "6 S (2 at 2.82, 2 at 2.83 and 2 at 2.84 Å) [YS₆ octahedron, angles 82 to 93°]", "S1": "2 Y at 2.82 Å and 4 Ba (1 at 3.04, 1 at 3.05 and 2 at 3.20 Å)", "S2": "2 Y at 2.83 and 2.84 Å and 4 Ba at 3.06 to 3.24 Å"}, "lowest_mixture_of_other_formulas": [{"formula": "BaS", "space_group": "Fm-3m", "share_of_atoms": 0.667, "formation_energy_eV_per_atom": -2.448, "structure_is_from": "the Materials Project"}, {"formula": "YS", "space_group": "Fm-3m", "share_of_atoms": 0.333, "formation_energy_eV_per_atom": -2.308, "structure_is_from": "the Materials Project"}], "energy_above_that_mixture_meV_per_atom": 37}, "notes_on_the_results": {"notes": ["DFT reaches this structure both by itself and after a learned potential has taken the relaxation's first steps. No distortion of lower symmetry was looked for, except any that an order of spins or orbitals brings, so the crystal may be unstable against one.", "Through their 6 S, Ba1 and Ba3 each share edges with 8 Ba and 4 Y, and corners with 2 Ba (Ba–S–Ba 168 to 170°) and 4 Y. Through its 6 S, Ba2 shares edges with 6 Ba and 6 Y, and corners with 6 Ba (Ba–S–Ba 168 to 170°). Through its 6 S, Y shares edges with 9 Ba and 3 Y, and corners with 6 Ba.", "No lower state came from starting with parallel spins.", "Its electrons could fill whole bands, but these overlap the next by at least 1.53 eV."], "on_the_method": {"known_error": "On compounds with a large volume per atom in our tests, it missed measured formation enthalpies by 0.06 eV per atom and volumes by 1.7% on average. Its competing phases and elements may have used any of our builds. Put on one zero, their energies agreed within 0.13 meV per atom in nine of ten, but about one magnetic run in fifty ended in another state."}}, "run_times": {"relaxation_and_ground_state": ["The learned potential PET-MAD, first guess at the structure, which DFT may not use (12 atoms): 12 s on 4 vCPUs (AMD EPYC).", "r²SCAN+rVV10 single point, 2 runs (12 atoms, 3×3×3 k-mesh, spin-polarised): 12 to 13 s each on 4 vCPUs (AMD EPYC).", "r²SCAN+rVV10 single point, 4 runs (12 atoms): from 7 s (96 k-points, light settings) to 11 s (96 k-points, spin-polarised, light settings) on 16 vCPUs (AMD EPYC), summing to 38 s.", "r²SCAN+rVV10 relaxation, 2 runs (12 atoms, 5 steps): 8 s (45 k-points) and 13 s (5×5×5 k-mesh) on 16 vCPUs (AMD EPYC).", "r²SCAN+rVV10 single point with band energies (12 atoms, 135 k-points, bands at 209 k-points): 17 s on 16 vCPUs (AMD EPYC).", "Together these used 23 vCPU-minutes."]}}